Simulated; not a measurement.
{"property": "segregation of a dopant, solute or vacancy to a planar fault", "host": "Os", "host_structure": "hcp", "fault": "I2 stacking fault on (0 0 0 1)", "guest": "Sc on a site of Os", "series": ["Guests on sites of Os at the I2 stacking fault on (0 0 0 1) in hcp Os"], "definition": "A segregation energy is that of the cell with the guest at a site, less that with it at the reference, 11.9 Å from the fault's middle. A negative one means that the fault binds the guest.", "method": "r²SCAN, with plane waves and PAW, in a fixed periodic cell of 144 sites, in which the faults lie 26 Å apart and the guest 9.5 Å from its images. The learned potential PET-MAD, which knows no charge, relaxed 15 starts, with the guest or its neighbours pushed off each site. r²SCAN relaxed every atom, from each ideal site, keeping each start's symmetry. The plane waves faded out smoothly about a cutoff of 540 eV, with Gaussian smearing of 0.2 eV, and energies are taken to zero width. It was relaxed on 4×4×1 k-points, and its energy is on 7×7×2. The DFT code's search for lower electronic states ran on each final structure, on the coarser mesh, and included magnetic ones. PBEsol and RPBE repeated the main sites as single points on r²SCAN's structures, at 330 and 330 eV. The structures were scaled by 0.997 for PBEsol and 1.010 for RPBE, which brings the pure host to that functional's own volume. There is no spin–orbit coupling, and no vibration or temperature. Neighbours are listed out to 3.26 Å, or to 1.22 times the nearest one's distance if that is more.", "known_errors": "No segregation energy has been checked directly. The changes that they imply in an intrinsic fault's energy missed their check against four measured alloys of Cu and Ag, with 5 to 10% of solute: all fell, as measured, but the median error was 75% (8 mJ/m²), and the three of Cu fell too far. Wider or longer cells, or denser k-meshes, moved the energies of ten substitutional solutes in nonmagnetic elemental metals by 0.005 eV (5%) on average, and at most by 0.02. Larger cells weren't tried in compounds. A search with three times the starts and no symmetry changed one of 13 cases drawn at random, none of them an interstitial, by over 0.01 eV. That was Ni in TiN, by 0.06, which can leave its site in several directions. A metal's expansion is an estimate, corrected by the finer mesh's stress and a guessed stiffness, and can differ by 0.05 Å from its relaxed structure's.", "segregation_energy_on_the_site_nearest_the_fault's_middle_eV": {"r2SCAN": -0.728, "PBEsol": -0.647, "RPBE": -0.673}, "agreement": "The methods agree on the sign. They span 0.081, or 12% of their mean size.", "sites": [{"height_ang": -1.13, "segregation_energy_eV": {"r2SCAN": -0.728, "PBEsol": -0.647, "RPBE": -0.673}, "r2SCAN": {"without_the_guest": {"stacking": "cubic", "neighbours_ang": "3 Os at 2.678, 6 Os at 2.738, 3 Os at 2.753", "bader_charge_e": -0.02}, "neighbours_ang": "3 Os at 2.775, 3 Os at 2.781, 6 Os at 2.820", "move_off_the_site_ang": 0.07, "bader_charge_e": 1.56, "segregation_on_the_coarser_mesh_eV": -0.773}}, {"height_ang": -3.29, "segregation_energy_eV": {"r2SCAN": -0.136, "PBEsol": -0.105, "RPBE": -0.124}, "r2SCAN": {"without_the_guest": {"stacking": "hexagonal", "neighbours_ang": "3 Os at 2.661, 3 Os at 2.678, 6 Os at 2.738", "bader_charge_e": 0.02}, "neighbours_ang": "3 Os at 2.746, 3 Os at 2.762, 6 Os at 2.768", "move_off_the_site_ang": 0.06, "bader_charge_e": 1.54, "segregation_on_the_coarser_mesh_eV": -0.171}}, {"height_ang": -5.43, "segregation_energy_eV": {"r2SCAN": 0.05}, "r2SCAN": {"without_the_guest": {"stacking": "hexagonal", "neighbours_ang": "3 Os at 2.661, 3 Os at 2.684, 6 Os at 2.738", "bader_charge_e": 0.0}, "neighbours_ang": "3 Os at 2.717, 3 Os at 2.737, 6 Os at 2.772", "move_off_the_site_ang": 0.01, "bader_charge_e": 1.52, "segregation_on_the_coarser_mesh_eV": 0.018}}, {"height_ang": -9.76, "segregation_energy_eV": {"r2SCAN": -0.021}, "r2SCAN": {"without_the_guest": {"stacking": "hexagonal", "neighbours_ang": "6 Os at 2.675, 6 Os at 2.738", "bader_charge_e": 0.0}, "neighbours_ang": "6 Os at 2.734, 6 Os at 2.771", "move_off_the_site_ang": 0.01, "bader_charge_e": 1.53, "segregation_on_the_coarser_mesh_eV": -0.021}}, {"height_ang": -11.91, "role": "the reference", "stands_at_eV": 0.0, "r2SCAN": {"without_the_guest": {"stacking": "hexagonal", "neighbours_ang": "3 Os at 2.673, 3 Os at 2.678, 6 Os at 2.738", "bader_charge_e": 0.0}, "neighbours_ang": "3 Os at 2.728, 3 Os at 2.738, 6 Os at 2.773", "move_off_the_site_ang": 0.01, "bader_charge_e": 1.53}}], "change_in_the_fault's_energy_for_each_percent_of_those_sites_mJ_per_m2": {"about": "It's an estimate for dilute guests spread at random, with no segregation. One part sums the energies on the 6 atomic planes of Os nearest the fault, and is uncertain by about 3.1, from the reference alone. The other is from the fault's own stress, as each per cent changes the lattice by +0.096%, taken as alike along all axes.", "r2SCAN": -35.2, "its_parts": {"from_the_sites": -40.1, "from_the_lattice": 4.9}}, "relaxation_volume_at_the_reference_from_the_cell's_pressure_r2SCAN_ang3": 4.0, "clean_fault_r2SCAN": {"energy_mJ_per_m2": 810, "expansion_along_the_normal_ang": 0.08, "volume_for_each_site_ang3": 14.06}, "perfect_crystal_r2SCAN": {"space_group": "P6_3/mmc (194)", "unstrained_cell_to_which_the_indices_refer": {"a_ang": 2.738, "b_ang": 2.738, "c_ang": 4.318, "alpha": 90.0, "beta": 90.0, "gamma": 120.0}, "bulk_modulus_at_fixed_shape_and_sites_GPa": 427}, "structures_r2SCAN": {"about": "The atoms are those nearest the guest, in Å from it, with z along the fault's normal.", "cell_ang": [[8.214, -4.743, 0.0], [0.0, 9.485, 0.0], [-1.369, -0.79, 25.987]], "at_a_height_of_-1.13_ang": ["Sc 0.000 0.000 0.000", "Os -1.375 -0.794 -2.273", "Os 0.006 1.598 -2.270", "Os 1.387 -0.794 -2.270", "Os 0.010 -1.644 2.242", "Os -1.418 0.831 2.242", "Os 1.433 0.827 2.238", "Os -1.423 -2.431 -0.068", "Os -2.817 -0.017 -0.068", "Os 1.429 -2.430 -0.067", "Os -1.390 2.453 -0.067", "Os 1.395 2.451 -0.066", "Os 2.820 -0.018 -0.066", "Os -2.699 -1.558 2.164", "Os 2.714 -1.561 2.162", "Os 0.005 3.131 2.162", "Os 0.005 -3.135 -2.223", "Os -2.712 1.572 -2.223", "Os 2.724 1.573 -2.224", "Os 0.005 0.003 -4.376", "Os -1.366 -0.789 4.352", "Os 0.005 1.585 4.352", "Os 1.375 -0.788 4.352", "Os -1.329 -3.929 2.189", "Os -4.067 0.813 2.189", "Os 1.349 -3.931 2.186", "Os -2.729 3.134 2.186", "Os -4.103 -2.369 -0.080", "Os 0.002 4.741 -0.080", "Os 4.107 -2.369 -0.080"], "at_the_reference": ["Sc 0.000 0.000 0.000", "Os 0.002 -1.604 2.206", "Os -1.388 0.803 2.206", "Os 1.390 0.803 2.206", "Os 0.003 -1.601 -2.220", "Os -1.385 0.803 -2.220", "Os 1.390 0.802 -2.220", "Os -1.389 -2.397 -0.005", "Os -2.771 -0.005 -0.005", "Os 1.382 2.405 -0.005", "Os 2.774 -0.005 -0.005", "Os 1.394 -2.398 -0.005", "Os -1.379 2.406 -0.005", "Os -2.726 -1.574 2.145", "Os 2.729 -1.574 2.145", "Os 0.001 3.150 2.145", "Os -2.724 -1.573 -2.161", "Os 2.728 -1.574 -2.161", "Os 0.002 3.150 -2.161", "Os 0.001 0.000 4.301", "Os 0.003 0.002 -4.314", "Os -1.364 -3.953 2.163", "Os 1.366 -3.953 2.162", "Os -4.105 0.796 2.163", "Os -2.740 3.159 2.162", "Os 1.368 -3.953 -2.176", "Os -2.739 3.161 -2.176", "Os 2.744 3.160 -2.176", "Os 4.109 0.796 -2.176", "Os 0.002 -4.740 -0.005"]}, "run_times": ["r²SCAN relaxation of the perfect crystal, in the DFT code (2 atoms): 24 s on 8 vCPUs (AMD EPYC).", "r²SCAN relaxation of a fault, with single points of it and of the perfect crystal, in the DFT code (12 atoms): 602 s on 16 vCPUs (AMD EPYC 9755).", "a search of a guest's sites and forms on the learned potential PET-MAD (144 atoms): 49 s on 16 vCPUs (AMD EPYC).", "r²SCAN runs of the wide cell without a guest, in the DFT code, 2 runs (144 atoms): 278 to 1,464 s each on 16 vCPUs (AMD EPYC 9755, Intel Xeon 6975P-C).", "r²SCAN relaxation and single point of a guest at one site, in the DFT code, 3 runs (144 atoms): 1,991 to 2,700 s each on 32 vCPUs (AMD EPYC, Intel Xeon).", "r²SCAN relaxation and single point of a guest at one site, in the DFT code, 2 runs (144 atoms): 2,943 to 7,081 s each on 16 vCPUs (AMD EPYC, Intel Xeon).", "PBEsol search for the perfect crystal's volume, in the DFT code (2 atoms): 12 s on 8 vCPUs (AMD EPYC).", "PBEsol single points on r²SCAN's structures, in the DFT code, 3 runs (144 atoms): 1,702 to 3,341 s each on 16 vCPUs (Intel Xeon, Intel Xeon 6975P-C).", "RPBE search for the perfect crystal's volume, in the DFT code (2 atoms): 15 s on 8 vCPUs (AMD EPYC).", "RPBE single points on r²SCAN's structures, in the DFT code, 3 runs (144 atoms): 943 to 1,690 s each on 16 vCPUs (AMD EPYC, Intel Xeon)."]}